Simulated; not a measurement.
{"formula": "La2PdPt2", "space_group": "Immm", "property": "orbital make-up of the electronic states", "method": {"name": "r²SCAN, with Löwdin's projections of the states", "program": "our DFT code", "known_error": "In our tests on 61 crystals, our DFT code and VASP agreed within 0.05 eV on a centre and 1 point on a share nine times in ten, but another choice of orbitals often changes a share by 10 to 60% of itself, and typically moves a centre by 0.1 eV, or by 0.3 for an early metal's d and 0.7 for a metal's p."}, "notes": ["Our DFT code projects the states on free atoms' orbitals, made orthogonal by Löwdin's method, and our own script averages over energy, so counts and shares are approximate.", "A shell's centre is the mean energy of the middle 80% of its filled states, over all its element's atoms, and its marks are the means around their 10% and 90% points. Its count includes its share of the bonds, so a formally empty shell has one too.", "Energies are from the Fermi level, and states are counted down to −12 eV, or −17 for La 5d. A shell may have gaps between its marks, so its centre is a mean and needn't be a level. Weight in a distant band can pull a mark far out, and the centre too.", "Densities of states are of both spins, and are converged to about 5%, except beside narrow peaks and in dips. Those at the Fermi level are averaged over about 0.1 eV, so beside a steep edge they take in its tail.", "The rest of the states lies in shells that aren't named, such as most elements' outer s, or in no orbital, as between the atoms. Most metals' empty p shells aren't projected on, so their neighbours' counts and shares take in part of that weight.", "The d shell of La is wide enough to take in part of the neighbours' states, so its weight in the filled states and at the Fermi level can be too high.", "The f shell of La is empty in the free atom, so its count is mixed in from other states, and its weight in the filled states and at the Fermi level depends much on the projection.", "These states are calculated without spin–orbit coupling, which would split Pt 5d."], "values": {"filled_shells": {"La 5d": {"electrons_per_atom": 2.1, "centre_eV": -2.83, "lower_mark_eV": -4.7, "upper_mark_eV": -0.3}, "La 4f": {"electrons_per_atom": 0.2, "centre_eV": -2.56, "lower_mark_eV": -4.1, "upper_mark_eV": -0.4}, "Pd 4d": {"electrons_per_atom": 9.3, "centre_eV": -2.86, "lower_mark_eV": -4.2, "upper_mark_eV": -1.6}, "Pt 5d": {"electrons_per_atom": 9.0, "centre_eV": -3.24, "lower_mark_eV": -4.4, "upper_mark_eV": -1.8}}, "states_at_the_fermi_level_per_eV_per_atom": 0.55, "mean_states_per_eV_per_atom_in_ranges_from_the_fermi_level": {"−1.5 to 0 eV": 0.53, "−0.3 to 0 eV": 0.62, "0 to 0.3 eV": 0.53, "0 to 1.5 eV": 0.69}, "shares_at_the_fermi_level_percent": {"La 5d": 50, "Pt 5d": 13, "Pd 4d": 6, "La 4f": 5, "the rest": 26}, "states_at_the_fermi_level_per_eV_per_atom_of_its_element": {"La 5d": 0.69, "La 4f": 0.067, "Pd 4d": 0.16, "Pt 5d": 0.18}}, "structure": {"cell": {"a": 4.169, "b": 6.813, "c": 8.132}, "sites": [["La", "4i", 0, 0, 0.2747], ["Pd", "2b", 0, 0.5, 0.5], ["Pt", "4g", 0, 0.2972, 0]], "relaxed_in": "r²SCAN", "starting_structure": "a calculated one from the Alexandria database"}, "ground_state": {"method": "r²SCAN", "program": "our DFT code", "energy_above_hull_meV_per_atom": 35, "magnetic_order": "none"}, "notes_on_the_results": {"notes": ["Within 1.5 eV of the Fermi level the density of states, per eV and atom and averaged over about 0.1 eV, is highest (0.98) at +1.30 eV. Within 1.5 eV of the Fermi level it is lowest (0.30) at −0.70 eV."]}, "run_times": {"this_property": ["Our DFT code, r²SCAN single point with density of states (5 atoms, 10×10×10 k-mesh, 18×18×18 k-mesh for the density of states): 27 s on 16 vCPUs (AMD EPYC)."]}}